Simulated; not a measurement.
{"formula": "CuAlSeS", "space_group": "I2_12_12_1", "property": "band gap under pressure", "method": {"name": "r²SCAN, from cells of slightly less and more volume with the shape and atoms relaxed, at 0 K", "program": "dft", "known_error": "In our tests of r²SCAN on nine mostly stiff crystals without moments, the gap's dE/d ln V was on average 1.0 eV from the measured one and its dE/dP 7 meV per GPa, though a soft crystal's error per GPa can be many times that."}, "notes": ["The remaining notes are on the crystal's structure and ground state.", "r²SCAN puts Cu's and Ag's filled d levels too high, so such a compound's gap is typically 0.6 to 1.1 eV too narrow, and can close."], "caution": "Some of these results are doubtful; see the notes after them.", "values": {"gap_slope_with_pressure_meV_per_GPa": null, "gap_slope_with_log_volume_eV": null, "least_direct_gap_slope_with_log_volume_eV": null, "hydrostatic_bulk_modulus_GPa": 79.6}, "structure": {"cell": {"a": 5.446, "b": 5.435, "c": 10.767}, "sites": [["Cu", "4c", 0, 0.25, 0.1395], ["Al", "4c", 0, 0.25, 0.6297], ["Se", "4b", 0.25, 0.4978, 0], ["S", "4a", 0.2614, 0, 0.25]], "relaxed_in": "r²SCAN", "starting_structure": "a calculated one from the Materials Project"}, "ground_state": {"method": "r²SCAN", "program": "dft", "energy_above_hull_meV_per_atom": 9, "band_gap_eV": 1.82, "magnetic_order": "none"}, "notes_on_the_results": {"notes": ["With 2% less and more volume (steps of 0.02 in ln V), and the shape and atoms relaxed, the pressure changes by +1.67 and −1.52 GPa, which is a bulk modulus of 79.6 GPa. Each 1% of volume changes a by 0.36%, b by 0.34% and c by 0.30%.", "The r²SCAN gap changes by +79 meV when squeezed and by −91 meV when stretched. Those make no single slope. The squeezed side alone gives a dE/d ln V of −3.96 eV and the stretched side −4.55, and neither counts as a result.", "The least direct gap changes by +79 meV when squeezed and by −91 meV when stretched. Those make no single slope. The squeezed side alone gives a dE/d ln V of −3.96 eV and the stretched side −4.55, and neither counts as a result."]}, "run_times": {"this_property": ["r²SCAN relaxation in a fixed cell, 6 runs (8 atoms, 245 k-points): from 8 s (2 steps) to 36 s (5 steps) on 16 vCPUs, summing to 1.7 min.", "r²SCAN single point with band energies, 3 runs (8 atoms, 72 k-points, bands at 30 k-points): 6 s each on 4 vCPUs (AMD EPYC), summing to 18 s.", "Together these used 28 vCPU-minutes."]}}